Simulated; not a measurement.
{"formula": "Rb2NaNp3O12", "space_group": "R-3m", "property": "effective masses", "method": {"name": "r²SCAN without spin–orbit coupling or phonons, as the bare bands' conductivity masses, averaged over each edge's carriers at 300 K", "program": "The DFT code and BoltzTraP2 26.3.1"}, "notes": ["A carrier's mass is the harmonic mean over directions.", "The distance to the next band is the least at one k-point, among the states within 0.1 eV of the edge.", "A density-of-states mass gives the effective density of states at 300 K, and can lie under the conductivity mass where a band isn't parabolic.", "Values are capped at 50 mₑ. A heavier mass is only rough, and the interpolation's noise can make it far too light.", "In reality an actinide's 5f bands are much changed by spin–orbit coupling and by correlation, which are left out, so the figures for any edge that is made of them are only a rough guide.", "Coordinates of k are in the reciprocal axes of the conventional cell.", "The remaining notes are on the crystal's structure and ground state.", "Where empty 5f levels set the gap, that in r²SCAN can be far narrower than a hybrid functional's, and we haven't tested it against measurement.", "With spin–orbit coupling a gap in r²SCAN is usually too narrow, so it needn't be nearer the real one than the gap without."], "caution": "Some of these results are doubtful; see the notes after them.", "structure": {"cell": {"a": 8.028, "c": 17.417}, "sites": [["Rb", "6c", 0, 0, 0.3817], ["Na", "3a", 0, 0, 0], ["Np", "9d", 0.5, 0, 0.5], ["O", "18h", 0.1279, 0.8721, 0.1763], ["O", "18h", 0.1529, 0.8471, 0.9372]], "relaxed_in": "r²SCAN", "starting_structure": "a calculated one from the Alexandria database"}, "values": {"electron_mass_mₑ": 48, "electron_masses_by_direction_mₑ": {"in the ab plane": 32, "along c": "over 50"}, "electron_density_of_states_mass_mₑ": 23, "effective_density_of_conduction_states_at_300_K_per_cm3": 2.8e+21, "conduction_bottom_at": "zone-boundary point k = (0, 0, 1.5)", "distance_to_the_next_conduction_band_eV": 0.01, "hole_mass_mₑ": 7.5, "hole_masses_by_direction_mₑ": {"in the ab plane": 5.7, "along c": 19}, "hole_density_of_states_mass_mₑ": 8.6, "effective_density_of_valence_states_at_300_K_per_cm3": 6.3e+20, "valence_top_at": "Γ", "distance_to_the_next_valence_band_eV": 0.15}, "ground_state": {"method": "r²SCAN", "program": "dft", "energy_above_hull_meV_per_atom": 66, "magnetic_order": "none"}, "notes_on_the_results": {"notes": ["The conduction band comes within 0.02 eV of its bottom at Γ too.", "Electrons, whose edge lies at the zone-boundary point k = (0, 0, 1.5): 32.2 mₑ in the ab plane and 2400 along c, with a harmonic mean of 48.0. Their band comes within 0.02 eV of that edge at Γ, where the gap counts as direct. Their density-of-states mass, with all bands and valleys, is 23.1 mₑ. At the edge's own wavevector, the next band lies 0.05 eV higher. Among the states within 0.1 eV of the edge, that vertical distance falls to about 0.01 eV.", "HSE06 puts the valence top at zone-boundary point k = (0, 0, 1.5), so the holes' masses may differ from these.", "The gap of these bands, 1.20 eV, is well under HSE06's with spin–orbit coupling, 2.31, so their edges may be other states than the real ones, or have other shapes."], "on_the_method": {"known_error": "We have no test on bands as narrow as its electrons' and holes', whose masses depend strongly on the functional, and whose real carriers often hop as small polarons."}}, "run_times": {"this_property": ["r²SCAN single point with band energies, 3 runs (18 atoms, 3×3×3 k-mesh): from 17 s (bands at 1 k-point) to 32 s (bands at 26 k-points) on 4 vCPUs (Intel Xeon), summing to 72 s.", "r²SCAN single point with band energies, 3 runs (18 atoms, 3×3×3 k-mesh): from 16 s (bands at 320 k-points) to 25 s (bands at 151 k-points) on 16 vCPUs, summing to 57 s.", "BoltzTraP2, band interpolation and Boltzmann transport (18 atoms, 8 bands, 161 irreducible k-points): 6 s on 4 vCPUs (AMD EPYC).", "Together these used 20 vCPU-minutes."]}}